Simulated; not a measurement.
{"formula": "Rb4AcNp3O12", "space_group": "Im-3m", "property": "refractive index and optical absorption", "method": {"name": "r²SCAN by independent particles, moved to HSE06's gap, without excitons, local fields, phonons or spin–orbit coupling", "program": "dft", "known_error": "In our test on PbTe, whose gap spin–orbit coupling nearly closes, this method falsely made it a solar cell of 28% efficiency."}, "notes": ["Spin–orbit coupling, which is left out, splits a partly filled f shell, and may change the gap and this spectrum markedly.", "The onsets share the error of HSE06's gap. We have no test on such magnets, and in our tests on four magnetic dioxides of actinides HSE06 missed the measured gap by 0.3 eV on average.", "The remaining notes are on the crystal's structure and ground state.", "A partly filled 5f shell has several states in r²SCAN, and a calculation can end in one that is up to 0.1 eV per atom above the lowest, with another gap and another ranking of the magnetic orders.", "The ground state's moments on neptunium are the spins alone, without the orbital moments that spin–orbit coupling brings. The real moments on neptunium, and their order, may be quite different, or they may vanish.", "r²SCAN puts the filled 5f levels of neptunium too high and the empty ones too low, so the real gap may be much wider than r²SCAN's, as it was by 1.5 to 2 eV in our tests of three dioxides.", "The ground state's band edges weren't searched for again with spin–orbit coupling, so its gap with that may be too wide. The ground state's two gaps alone don't show whether spin–orbit coupling has inverted the bands.", "With spin–orbit coupling a gap in r²SCAN is usually too narrow, unless the bands are inverted, so it needn't be nearer the real one than the gap without.", "r²SCAN can choose the wrong magnetic order, or give one to a crystal that really has none."], "caution": "Some of these results are doubtful; see the notes after them.", "values": {"refractive_index_at_long_wavelengths": 1.99, "electronic_permittivity": 3.98, "refractive_index_at_589_nm": 2.06, "abbe_number": 18, "onset_of_direct_absorption_at_1_per_μm_eV": 2.99, "onset_above_band_gap_eV": 0.07, "onset_of_direct_absorption_at_10_per_μm_eV": 3.26, "direct_absorption_at_589_nm_per_μm": 0, "efficiency_of_an_ideal_solar_cell_0.5_μm_thick_by_direct_absorption_percent": 3.8}, "structure": {"cell": {"a": 8.79}, "sites": [["Rb", "8c", 0.25, 0.25, 0.25], ["Ac", "2a", 0, 0, 0], ["Np", "6b", 0, 0.5, 0.5], ["O", "12d", 0.25, 0, 0.5], ["O", "12e", 0.277, 0, 0]], "relaxed_in": "r²SCAN", "starting_structure": "a calculated one from the Alexandria database"}, "ground_state": {"method": "r²SCAN", "program": "dft", "energy_above_hull_meV_per_atom": 36, "magnetic_order": "antiferromagnetic", "kind_of_order_is_decided_in_this_method": false}, "notes_on_the_results": {"notes": ["Spin–orbit coupling takes much of r²SCAN's gap, so this spectrum, which lacks it, may be far from the real one.", "Every transition is moved up by 2.25 eV, which makes the least direct gap 2.92 eV, as in HSE06. That is also its band gap. The calculated cell, of 40 atoms, is nearly 8 copies of a smaller one, whose bands it folds together, so the least direct gap here may be an indirect gap of that smaller cell.", "The transition across r²SCAN's least direct gap is forbidden or nearly so: its Kane energy 2|p|²/m is under 0.01 eV. No transition at that point up to 3.0 eV higher has a mean Kane energy of 1 eV.", "Some polarisation reaches 1 per μm at 2.95 eV, and at 3.21 eV all of them do, a spread of 0.25 eV. In between, the strongest absorption falls back to 0.65 per μm, at 3.07 eV.", "Up to 10 eV, the mean ε₂, smoothed by 0.1 eV, has peaks of 1.3 at 3.3 eV, 3.1 at 5.1 eV and 4.2 at 8.2 eV.", "Sunlight (AM1.5G) offers 2.3 mA/cm² above the band gap of 2.92 eV, of which a film 500 nm thick on a mirror, with no reflection at its front, absorbs 1.6. With only the radiative loss of a perfect absorber with that gap, a film's efficiency would be 3.8%. That is as uncertain as the absorption near the edge.", "The shift exceeds the gap that it corrects, so the strength of the absorption near the edge is uncertain. Where that absorption is strong, the index is uncertain too, even at long wavelengths. In a magnet one shift for all transitions is crude, and those within an ion's own shell, which colour many such crystals, are missing. Its magnetic order, with its orbitals, has less symmetry than the given structure, and so adds to any difference between polarisations. Domains, or warmth, would average that part out. With Np, spin–orbit coupling could lower the edge by anything from almost nothing to about 1.2 eV, and no value from this spectrum is corrected for that. If p, d or f levels of Np form a band edge, spin–orbit coupling mixes them, which can brighten a weak or forbidden transition, though not one that parity forbids, and can shrink the spread between polarisations. r²SCAN misplaces the f levels of Np, so the transitions from or to them are unreliable.", "The order of its spins splits polarisations that the given structure makes alike, so the spread of the onsets is unsure, and the birefringence may owe something to that order.", "The remaining notes are on the crystal's structure and ground state.", "The magnetic order is undecided, since the lowest states are too close to rank with confidence.", "The gap depends on the order: in r²SCAN and on the same k-points, another state, with a net moment of 2.0 μB per formula unit, has a gap that is 0.15 eV narrower.", "In its magnetic order, a distortion shifts atoms by up to 0.09 Å, which is averaged out in the structure that is given."]}, "run_times": {"this_property": ["HSE06 single point with band energies, 2 runs (40 atoms, 8 k-points, bands at 2 k-points, spin-polarised): 11 to 13 min each on 32 vCPUs.", "PBEsol+U single point, 2 runs (40 atoms, 4 k-points, spin-polarised): 60 to 95 s each on 4 vCPUs (Intel Xeon).", "PBEsol+U search for the lowest filling of the orbitals (40 atoms, 4 k-points, spin-polarised, light settings): 15 min on 4 vCPUs (Intel Xeon).", "r²SCAN single point with independent-particle optics, 2 runs (40 atoms, 75 k-points, spin-polarised): 3.9 min (1 k-point for the optics, 149 empty bands) and 83 min (232 empty bands, k·p interpolation between the k-points) on 16 vCPUs (Intel Xeon).", "Together these used 37 vCPU-hours."]}}